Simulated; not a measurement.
{"formula": "CdGeN2", "space_group": "I-42d", "property": "self-trapping of a carrier as a small polaron", "of": {"carrier": "electron"}, "method": {"name": "r²SCAN supercell at one k-point, searched from several distortions in PBEsol, with the carrier's self-interaction avoided by taking its energy from an orbital of the distorted, neutral cell and its forces from a run with a twentieth of it", "program": "VASP 6.6.1, with our DFT code for the permittivities", "known_error": "In 34 cases in oxides and halides, of which only three were free holes, it agreed with measurement on whether a carrier traps itself."}, "notes": ["A starting distortion around a single atom was calculated for Cd and Ge, and for no other element.", "The remaining notes are on the crystal's structure and ground state.", "The gap in r²SCAN is typically 20 to 30% too narrow, by our tests."], "values": {"trapping_energy_eV": 0.0}, "structure": {"cell": {"a": 4.92, "c": 8.624}, "sites": [["Cd", "4a", 0, 0, 0], ["Ge", "4b", 0, 0, 0.5], ["N", "8d", 0.3186, 0.25, 0.125]], "relaxed_in": "r²SCAN", "starting_structure": "a calculated one from the Materials Project"}, "ground_state": {"method": "r²SCAN", "program": "our DFT code", "energy_above_hull_meV_per_atom": 10, "magnetic_order": "none"}, "notes_on_the_results": {"notes": ["The supercell has 64 atoms, and its images lie 9.8 Å apart. In that cell, at one mean-value k-point, away from Γ, VASP relaxed three starting distortions with PBEsol, in which none bound the electron, and then the likeliest of them with r²SCAN. In r²SCAN, at that k-point, the undistorted cell's lowest empty orbital is 63% on N, 24% on Cd and 13% on Ge, counting only what lies within spheres about the atoms, which would miss much of it if it is s-like.", "No self-trapped electron was found. From the likeliest starting structure it spread too far to count as localised in both functionals, even when the forces that it exerts on the atoms were artificially increased. So the trapping energy is given as 0. A large polaron, wider than the cell, isn't ruled out.", "The remaining notes are on the crystal's structure and ground state.", "The crystal lies 10 meV per atom above another structure of this formula, one from the Materials Project in space group Pna2_1."]}, "run_times": {"this_property": ["Our DFT code, r²SCAN single point (8 atoms, 5×5×5 k-mesh): 8 s on 4 vCPUs (AMD EPYC).", "Our DFT code, r²SCAN DFPT Γ-point phonons, permittivity and Born charges with their ground state (8 atoms, 200 k-points, 600-point k-mesh for the density and further k-points of its own for the field's response): 42 s on 16 vCPUs (AMD EPYC)."]}}